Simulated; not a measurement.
{"formula": "MgZr(BO3)2", "space_group": "R-3", "property": "orbital make-up of the electronic states", "method": {"name": "r²SCAN, with Löwdin's projections of the states", "program": "our DFT code", "known_error": "In our tests on 61 crystals, our DFT code and VASP agreed within 0.05 eV on a centre and 1 point on a share nine times in ten, but another choice of orbitals often changes a share by 10 to 60% of itself, and typically moves a centre by 0.1 eV, or by 0.3 for an early metal's d and 0.7 for a metal's p."}, "notes": ["Our DFT code projects the states on free atoms' orbitals, made orthogonal by Löwdin's method, and our own script averages over energy, so counts and shares are approximate.", "A shell's centre is the mean energy of the middle 80% of its filled states, over all its element's atoms, and its marks are the means around their 10% and 90% points. Its count includes its share of the bonds, so a formally empty shell has one too.", "What a shell has below the lowest energy that is counted, as in the 2s bands of N, O and F, is left out, so its count can be short.", "Energies are from the valence-band top, and states are counted down to −12 eV. A shell may have gaps between its marks, so its centre is a mean and needn't be a level. Weight in a distant band can pull a mark far out, and the centre too.", "The shares of the highest filled and the lowest empty state are means over any states that are degenerate with them. Those within 0.3 eV can differ, since a flatter band nearby can outweigh that state.", "The rest of the states lies in shells that aren't named, such as most elements' outer s, or in no orbital, as between the atoms. Most metals' empty p shells aren't projected on, so their neighbours' counts and shares take in part of that weight.", "The remaining notes are on the crystal's structure and ground state.", "The gap in r²SCAN is typically 20 to 30% too narrow, by our tests."], "structure": {"cell": {"a": 4.753, "c": 15.169}, "sites": [["Mg", "3a", 0, 0, 0], ["Zr", "3b", 0, 0, 0.5], ["B", "6c", 0, 0, 0.2515], ["O", "18f", 0.0021, 0.2908, 0.2502]], "relaxed_in": "r²SCAN", "starting_structure": "a calculated one, made by putting other elements into a structure from the Materials Project or the Crystallography Open Database and relaxing it with the learned potential PET-OMat"}, "values": {"filled_shells": {"Zr 4d": {"electrons_per_atom": 1.7, "centre_eV": -3.53, "lower_mark_eV": -6.0, "upper_mark_eV": -1.0}, "B 2p": {"electrons_per_atom": 1.0, "centre_eV": -4.41, "lower_mark_eV": -5.4, "upper_mark_eV": -2.6}, "O 2p": {"electrons_per_atom": 5.0, "centre_eV": -2.64, "lower_mark_eV": -5.5, "upper_mark_eV": -0.5}}, "shares_within_0.3_eV_of_the_valence_band_top_percent": {"O 2p": 97, "Zr 4d": 1, "B 2p": 1, "the rest": 2}, "shares_within_0.3_eV_of_the_conduction_band_bottom_percent": {"Zr 4d": 83, "O 2p": 9, "B 2p": 4, "the rest": 4}, "shares_of_the_highest_filled_state_percent": {"O 2p": 98, "the rest": 1}, "shares_of_the_lowest_empty_state_percent": {"Zr 4d": 83, "O 2p": 8, "B 2p": 6, "the rest": 3}}, "ground_state": {"method": "r²SCAN", "program": "our DFT code", "energy_above_hull_meV_per_atom": 16, "magnetic_order": "none"}, "run_times": {"this_property": ["Our DFT code, r²SCAN single point with density of states (10 atoms, 7×7×7 k-mesh, 14×14×14 k-mesh for the density of states): 16 s on 16 vCPUs (AMD EPYC)."]}}